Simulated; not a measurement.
{"material": "amorphous Ga₂₆Ge₁₂Te₆₂", "nominal_atomic_percent": {"Ga": 26.0, "Ge": 12.0, "Te": 62.0}, "how_its_cells_were_made": "A learned potential (a NEP) cooled 6 melts of about 100 atoms (starting temperature 1200 K) at 0.7 K/ps, under 0.3 GPa, and another, PET-MAD, annealed them. VASP, in r²SCAN+rVV10 without spin, then relaxed each glass's atoms and volume at 0 K. The melts were cooled under a load, which was chosen to bring six trial glasses near their measured densities. So fast a quench leaves more disorder than a real glass has, and the composition may really crystallise or unmix.", "cell": "Number 3 of 6. One cell's values scatter about the glass's.", "atoms_in_the_cell": {"Ga": 26, "Ge": 12, "Te": 62}, "structure": {"method": "A learned potential's quench, last relaxed in r²SCAN+rVV10 by our DFT code.", "cubic_cell_side_angstrom": 14.885, "positions_angstrom": {"Ga": [[10.48, 1.64, 0.36], [0.02, 2.29, 5.24], [2.27, 9.17, 0.0], [1.43, 6.48, 12.01], [2.91, 1.2, 7.35], [12.49, 7.95, 2.65], [5.33, 5.28, 2.19], [2.42, 12.29, 11.99], [2.68, 2.77, 11.87], [9.03, 11.43, 14.73], [11.25, 5.3, 14.48], [14.5, 10.9, 4.71], [10.33, 5.84, 10.83], [7.52, 10.08, 6.33], [9.7, 0.36, 8.23], [5.97, 1.09, 10.13], [7.63, 6.9, 8.57], [12.48, 2.99, 7.41], [6.69, 2.1, 1.72], [12.5, 13.01, 7.25], [12.11, 13.88, 0.73], [11.83, 4.0, 3.38], [8.63, 10.66, 10.72], [9.67, 14.03, 12.12], [4.64, 10.79, 9.28], [0.76, 14.78, 14.12]], "Ge": [[14.35, 9.65, 6.82], [8.85, 5.19, 0.38], [8.76, 8.52, 2.45], [3.23, 9.71, 5.56], [13.9, 8.85, 13.51], [10.35, 11.7, 3.26], [6.08, 11.47, 13.22], [3.25, 2.02, 3.31], [1.74, 4.69, 8.88], [6.29, 1.81, 7.04], [13.66, 7.51, 9.88], [4.48, 8.5, 3.75]], "Te": [[13.41, 5.92, 3.95], [3.34, 6.2, 3.56], [8.62, 1.06, 10.55], [10.39, 4.2, 8.61], [14.87, 9.15, 2.76], [14.49, 5.06, 10.63], [0.81, 6.94, 14.56], [10.18, 14.88, 2.33], [13.93, 11.41, 8.7], [5.23, 7.04, 7.6], [4.31, 3.05, 1.09], [1.0, 0.04, 6.02], [7.1, 3.87, 3.75], [4.27, 2.99, 5.69], [0.84, 8.83, 10.88], [0.21, 10.86, 0.38], [3.69, 5.17, 11.79], [14.83, 12.67, 12.68], [3.53, 13.98, 13.8], [8.49, 12.38, 5.37], [7.78, 6.03, 11.01], [8.12, 9.51, 13.08], [2.69, 12.53, 9.44], [8.16, 2.73, 14.5], [6.55, 14.62, 2.69], [8.68, 1.49, 6.08], [7.9, 13.67, 13.97], [8.93, 9.23, 8.45], [11.62, 7.81, 0.18], [9.85, 12.6, 7.85], [4.52, 8.29, 9.94], [7.04, 8.07, 4.59], [10.82, 9.17, 4.29], [5.03, 14.56, 8.07], [9.06, 5.67, 6.7], [6.67, 6.68, 0.46], [12.18, 1.96, 4.96], [14.69, 4.32, 6.92], [11.58, 11.35, 0.37], [6.49, 12.22, 10.58], [1.02, 3.26, 3.04], [11.36, 4.0, 12.28], [3.48, 9.96, 12.66], [5.15, 11.15, 6.7], [1.63, 2.03, 9.52], [12.45, 3.35, 0.93], [4.81, 1.25, 12.55], [3.76, 14.4, 2.94], [11.73, 0.36, 13.29], [9.42, 5.21, 3.05], [11.54, 8.11, 11.28], [12.84, 12.91, 4.66], [0.73, 2.41, 13.5], [7.77, 11.0, 2.13], [12.33, 0.59, 8.65], [4.45, 9.59, 1.37], [5.92, 3.46, 9.0], [2.04, 11.85, 4.81], [12.8, 7.64, 7.43], [10.83, 12.08, 10.91], [14.51, 14.56, 1.59], [1.67, 8.23, 6.98]]}}, "density": {"method": "The volume that VASP's r²SCAN+rVV10 gave after the learned potential's quench.", "known_error": "It was about 4% under the measured density in 32 chalcogenide glasses and films.", "g_per_cm3": 5.33}, "thermal_conductivity": {"method": "Calculated by the harmonic theory of Allen and Feldman, in r²SCAN+rVV10 without spin, by our plane-wave PAW DFT code. That relaxed the cell's atoms again at its volume, to 0.003 eV/Å, and found its force constants by perturbation theory, at 420 eV and Γ. They were interpolated to 4×4×4 wavevectors, with the long-ranged forces of the Born charges. A mode's diffusivity sums its couplings to the others by the heat flux, and we gave that sum's delta function a Gaussian's standard deviation of 0.34 meV, which is four spacings of the lower half of the modes. The modes have Bose–Einstein statistics, and the structure is frozen at every temperature. Anharmonicity, the long free paths of sound waves, any electrons' heat and a film's interfaces are left out.", "known_error": "It usually reads low, and it failed its check on changes. For about 35 chalcogenide glasses and films at room temperature, it gave a median of about 0.75 of the measured value, and 0.6 to 1.15 for eight in ten. Most bulk selenides read about 0.7, as did Ge₂Sb₂Te₅, the best-measured film, while one laboratory's films and two Te-rich glasses mostly read high. It followed the changes among bulk Ge–Ga–Se glasses, but among like tellurides it did worse than assuming none. Other temperatures are unchecked, and many such glasses soften or crystallise below 600 K.", "at_300_k_w_per_m_k": 0.146, "along_x_y_and_z_at_300_k_w_per_m_k": [0.146, 0.145, 0.149], "by_temperature_w_per_m_k": {"100 K": 0.135, "150 K": 0.142, "200 K": 0.144, "250 K": 0.146, "300 K": 0.146, "400 K": 0.147, "500 K": 0.148, "600 K": 0.148}}, "dielectric_response": {"method": "Perturbation theory in r²SCAN+rVV10 by our DFT code, on one shifted k-point, with the ions' part from the harmonic modes at Γ. One soft mode can dominate that part in a cell.", "known_error": "These weren't checked against measurements, and defect levels in a quenched cell's gap can inflate them. In 99 chalcogenide cells the electronic constant was a median 6% above that of a method in VASP, and the static one 9%. In this cell, the program warned that the k-points may be too few for this response.", "electronic_dielectric_constant": 11.9, "static_dielectric_constant": 18.0, "mean_born_charges_e": {"Ga": 2.37, "Ge": 2.09, "Te": -1.4}}, "run_times": ["r²SCAN+rVV10 relaxation, perturbation theory with a field and Allen–Feldman sums in our DFT code (100 atoms): 4,048 s on 16 vCPUs (AMD EPYC)."]}